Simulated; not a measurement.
{"formula": "Na14Mg2Te9", "space_group": "P-3", "property": "point defect", "of": {"defect": "I on Te's site", "site": ["Te", "1a", 0, 0, 0]}, "method": {"name": "HSE06 supercell at one k-point, with the atoms held where r²SCAN+rVV10 left them after a search in PBEsol, and corrected for its size", "program": "VASP 6.6.1, with our DFT code for the band gap and the permittivities, and pydefect 0.10.1 for the correction"}, "notes": ["Only the nearest neighbours are listed, so longer bonds may be left out.", "The remaining notes are on the crystal's structure and ground state.", "The gap in r²SCAN+rVV10 is typically 20 to 30% too narrow, by our tests.", "With spin–orbit coupling a gap in r²SCAN+rVV10 is usually too narrow, so it needn't be nearer the real one than the gap without."], "caution": "Some of these results are doubtful; see the notes after them.", "structure": {"cell": {"a": 8.786, "c": 12.303}, "sites": [["Na", "2c", 0, 0, 0.251], ["Na", "6g", 0.0241, 0.3498, 0.0891], ["Na", "6g", 0.0538, 0.682, 0.4078], ["Mg", "2d", "1/3", "2/3", 0.7422], ["Te", "1a", 0, 0, 0], ["Te", "2d", "1/3", "2/3", 0.9715], ["Te", "6g", 0.0465, 0.6938, 0.6629]], "relaxed_in": "r²SCAN+rVV10", "starting_structure": "a calculated one from the Alexandria database"}, "values": {"host_band_gap_eV": 3.03, "stable_charges": [1, 0], "transition_levels": [{"charges": "+1/0", "above_valence_band_eV": 2.95, "below_conduction_band_eV": 0.08, "kind": "shallow donor"}]}, "ground_state": {"method": "r²SCAN+rVV10", "program": "our DFT code", "energy_above_hull_meV_per_atom": 7, "magnetic_order": "none"}, "notes_on_the_results": {"notes": ["Charges from +1 to −1 were calculated, in a supercell of 75 atoms whose images lie 15.1 Å apart. There, at one mean-value k-point, away from Γ, VASP relaxed twelve defect structures with PBEsol, and then, with r²SCAN+rVV10, the best at each charge that the defect held. A relaxation stops, often at its first step in the second functional, once it is predicted to gain under 4 meV more in the first or 8 meV in the second, and that gain is counted. One that runs out of steps may have up to 50 meV left. The size correction (after Kumagai and Oba) uses a static permittivity of 6.5 to 6.7 by axis. Of three sites it is on the one that is lowest at a charge of +1, by 0.14 and 0.17 eV in PBEsol. Its other charges were started only there, and on another site its levels may differ.", "VASP then ran HSE06 on two of the defect's structures and on the perfect cell, with the atoms held. Those are the states that were stable in r²SCAN or might become so, and the hybrid hasn't tested any other charge. The valence-band top is the perfect cell's highest level, moved by r²SCAN's step from its k-point to the true top, and the gap of 3.0 eV is HSE06's by our DFT code. These values leave out spin–orbit coupling, which narrows the ground state's gap by 0.23 eV.", "As the Fermi level rises through the gap, the defect's charge goes from +1 to 0. (+1/0) is shallow: no deeper state of its electron was found, and a hydrogen-like model with a calculated band mass of 0.25 free-electron masses binds it by roughly 0.077 eV. No negative state was found to be stable in the gap.", "Counting from the valence-band top, the study from r²SCAN+rVV10's energies, in the same gap, has (+1/0) shallow, about 0.077 eV from the conduction-band bottom by a hydrogen-like model.", "At a charge of +1, it has 8 Na at 3.24 to 3.42 Å, where Te had 8 Na at 3.09 to 3.17 Å.", "In HSE06 some of the charge is in a band at a charge of 0, so that state is left out.", "At a charge of −1 the extra electrons spread widely from each of the search's usual starting structures that settled in PBEsol, whose conduction band lies too low. So four distorted starting structures were relaxed again at a k-point where that band lies 0.46 eV higher. None gave a settled structure with those electrons localised in the gap. A DX centre isn't ruled out.", "These further numbers aren't settled. A state at a charge of 0 isn't counted, since some of the charge is in a band. If it is counted, then by HSE06's own states, at +1 and 0, (+1/0) lies 0.15 eV inside the conduction band. The energy of so spread an electron depends on the cell. At its one k-point, the perfect crystal's lowest empty level lies 0.49 eV above the conduction-band bottom, and the electron gains up to 0.05 eV by exchange with itself.", "A shallow level's depth isn't the hybrid's own, since the model takes its mass and permittivity from the study in r²SCAN. HSE06 often makes so wide a gap too narrow, by a few tenths of an eV or, in the widest, by over 2 eV, so levels may lie further from one edge or both than is given, and one just inside the true gap may be missed.", "The remaining notes are on the crystal's structure and ground state.", "The ground state's band edges weren't searched for again with spin–orbit coupling, so its gap with that may be too wide."], "on_the_method": {"known_error": "Twenty donors' levels were 0.13 eV from measured ones on average, but the eight deeper than 0.1 eV were 0.3 off and the worst 1.2."}}, "run_times": {"this_property": ["Our DFT code, r²SCAN single point (25 atoms, 18 k-points): 22 s on 4 vCPUs (Intel Xeon).", "Our DFT code, r²SCAN single point (25 atoms, 48 k-points): 14 s on 16 vCPUs (Intel Xeon).", "Our DFT code, r²SCAN single point with band energies, 3 runs (25 atoms): from 15 s (24 k-points, bands at 4 k-points) to 28 s (18 k-points, bands at 37 k-points) on 16 vCPUs (Intel Xeon), summing to 67 s.", "Our DFT code, HSE06 single point with band energies (25 atoms, 18 k-points, bands at 2 k-points): 3.5 min on 32 vCPUs (Intel Xeon).", "Our DFT code, r²SCAN DFPT Γ-point phonons, permittivity and Born charges with their ground state (25 atoms, 18 k-points, further k-points of its own for the field's response): 3.1 min on 16 vCPUs (Intel Xeon).", "pydefect, finite-size charge corrections, 12 runs: 2 to 3 s each on 4 vCPUs, summing to 30 s.", "Its runs, timed or not, include those on the perfect crystal, and the semilocal search for the defect's structures."]}}